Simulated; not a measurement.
{"formula": "Rb4YAc3O8", "space_group": "R-3m", "property": "refractive index and optical absorption", "method": {"name": "r²SCAN with spin–orbit coupling, by independent particles, with the shift that would give HSE06's gap without the coupling, and without excitons, local fields or phonons", "program": "dft", "known_error": "In our tests it missed 15 measured gaps of compounds of Tl, Pb or Bi by 0.4 eV on average, mostly too low, and eight refractive indices were 4% too high."}, "notes": ["Each transition is smeared by 0.1 eV, which limits how well an onset is placed.", "The remaining notes are on the crystal's structure and ground state.", "The gap in r²SCAN is typically 20 to 30% too narrow, by our tests.", "With spin–orbit coupling a gap in r²SCAN is usually too narrow, so it needn't be nearer the real one than the gap without."], "structure": {"cell": {"a": 7.554, "c": 19.709}, "sites": [["Rb", "3a", 0, 0, 0], ["Rb", "9e", 0.5, 0, 0], ["Y", "3b", 0, 0, 0.5], ["Ac", "9d", 0.5, 0, 0.5], ["O", "6c", 0, 0, 0.2298], ["O", "18h", 0.1569, 0.8431, 0.5606]], "relaxed_in": "r²SCAN", "starting_structure": "a calculated one from the Alexandria database"}, "values": {"refractive_index_at_long_wavelengths": 1.84, "electronic_permittivity": 3.39, "refractive_index_at_589_nm": 1.87, "refractive_index_at_589_nm_by_polarisation": {"across c": 1.9, "along c": 1.83}, "birefringence_at_long_wavelengths": 0.063, "birefringence_at_589_nm": 0.069, "abbe_number": 35, "onset_of_direct_absorption_at_1_per_μm_eV": 4.46, "onset_above_band_gap_eV": 0.54, "onset_of_direct_absorption_at_10_per_μm_eV": 5.2, "direct_absorption_at_589_nm_per_μm": 0, "efficiency_of_an_ideal_solar_cell_0.5_μm_thick_by_direct_absorption_percent": 0.0}, "ground_state": {"method": "r²SCAN", "program": "dft", "energy_above_hull_meV_per_atom": 28, "magnetic_order": "none"}, "notes_on_the_results": {"notes": ["Every transition is moved up by 0.82 eV, which without the coupling would make the least direct gap 4.19 eV, as in HSE06. The coupling narrows r²SCAN's least direct gap by 0.27 eV, to 3.10 eV, which the shift makes 3.92 eV. It narrows r²SCAN's band gap by 0.27 eV, and the same change turns the 4.19 eV in HSE06 into 3.92 eV. The calculated cell is nearly 4 copies of a smaller one, whose bands it folds together, so the least direct gap here may be an indirect gap of that smaller cell.", "Direct absorption that is under 1 per μm, but can still matter in a thick piece, begins at the least direct gap of 3.92 eV.", "Some polarisation reaches 1 per μm at 4.35 eV, and at 4.75 eV all of them do, a spread of 0.40 eV. By axis, it is first reached at 4.35 eV across c and 4.75 eV along c.", "Up to 11 eV, the mean ε₂, smoothed by 0.1 eV, has peaks of 3.8 at 8.6 eV and 4.0 at 9.7 eV.", "Without the coupling, by the same functional and shift, absorption would reach 1 per μm at 4.51 eV, which is 0.32 eV above its band gap of 4.19 eV; the spread between polarisations would be 0.29 eV; the index at 589 nm would be 1.88; the Abbe number would be 35.1; a film's efficiency would be 0.0%.", "The onsets share the error of HSE06's gap. In our tests on crystals other than halides to which it gave 4 to 6 eV, HSE06 missed 14 measured band gaps by 0.4 eV on average, nearly always too narrow, and 28 edges of absorption by as much, either way."]}, "run_times": {"this_property": ["r²SCAN single point (16 atoms, 3×3×3 k-mesh): 16 s on 4 vCPUs (Intel Xeon).", "HSE06 single point with band energies (16 atoms, 16 k-points, bands at 2 k-points): 22 s on 16 vCPUs (Intel Xeon).", "r²SCAN+SOC single point with band energies (16 atoms, 3×3×3 k-mesh, with a search for the band edges over many further k-points): 94 s on 16 vCPUs (Intel Xeon).", "r²SCAN+SOC single point with independent-particle optics (16 atoms, 50 k-points, 3,200-point k-mesh for the optics, 208 empty bands): 60 min on 32 vCPUs (Intel Xeon).", "r²SCAN single point with independent-particle optics (16 atoms, 50 k-points, 3,200-point k-mesh for the optics, 104 empty bands): 2.3 min on 16 vCPUs (AMD EPYC).", "r²SCAN single point with independent-particle optics (16 atoms, 4×4×4 k-mesh, 104 empty bands, k·p interpolation between the k-points): 34 min on 4 vCPUs (Intel Xeon).", "Together these used 36 vCPU-hours."]}}